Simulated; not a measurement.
{"title": "Selective deposition: the packing of a layer of SiMe₂(C₂H₄CF₃)(NMe₂) [(dimethylamino)dimethyl(3,3,3-trifluoropropyl)silane] on amorphous SiO₂ with 4.1 OH per nm²", "series": [{"series": "Selective deposition: a layer of SiMe₂(C₂H₄CF₃)(NMe₂) [(dimethylamino)dimethyl(3,3,3-trifluoropropyl)silane] on each surface", "what_changes": "the surface"}, {"series": "Selective deposition: a layer of each inhibitor on amorphous SiO₂ with 4.1 OH per nm²", "what_changes": "the inhibitor"}], "layer": "a layer of SiC₅H₁₀F₃ from SiMe₂(C₂H₄CF₃)(NMe₂), held by Si–O bonds, in place of some of the face's H", "equation": "SiMe₂(C₂H₄CF₃)(NMe₂) + H* → SiC₅H₁₀F₃* + C₂H₇N", "notation": "A star marks what is bound to the surface.", "method": {"slab": "The slab was cut from a glass that the learned potential PET-MAD-S 1.6 quenched from the melt, and that r²SCAN+rVV10 relaxed to zero stress. Its lower part is held, and the cut bonds there are capped with H or OH. That potential chose which silanols to condense, and annealed the top, and r²SCAN+rVV10 then chose among several forms. For this record DFT relaxed all but the 34 held atoms of the slab's 101 (Si₂₉H₁₂O₆₀), in a periodic cell of 12.05 by 12.04 Å at 91° (1.45 nm²) that is 30 Å high.", "dft": "Plane-wave PAW DFT, with a cutoff of 570 eV (around which the plane waves fade out), the Γ point alone, Gaussian smearing of 0.01 eV and a dipole correction. Each gas is one molecule in a box, at the same cutoff. Structures were converged on r²SCAN+rVV10's own forces, nearly always to 0.04 eV/Å, and to 0.1 unless a doubt says otherwise, by our optimiser, in which a learned potential only chooses the next point. Each energy is then a single point with a search for lower electronic states, magnetic ones included. The values in HSE06-D3(BJ), optB88-vdW, rev-vdW-DF2 and ωB97M-V are such single points on r²SCAN+rVV10's structures, and not those methods' own minima or saddles.", "form": "Its form is the product of a first reaction on the clean face: exchange of its NMe₂ with the face's O–H.", "search": "Molecules were added one at a time, from 333 starts in all, which the potential PET-MAD (PET-MAD-S 1.6, learned from r²SCAN without spin), with D3(BJ) added, relaxed and ranked. In that search each took the lowest site that was left, and the earlier ones kept theirs, though DFT may have preferred other sites at each coverage. The best were also annealed from 450 K with a second learned potential. At each listed coverage DFT took a few steps from the best few of each search, and relaxed the lowest. A lower packing may exist."}, "known_errors": ["This method's transition states missed our check against measurements: r²SCAN+rVV10 put 18 of 19, mostly of small molecules on silicon and metals, lower against the gas than experiments do, and was off by 0.38 eV on average (76% of their mean size, or 3.7 decades in a rate at 250 °C), and rev-vdW-DF2 by 0.30 eV (59%). A second check judged r²SCAN+rVV10's mean errors by pass marks that we fixed beforehand. Its measurements are mostly of small molecules, and its desorptions mostly of weakly bound ones, near 200 K. The 55 free-energy barriers to desorption from metals were 22% off, mostly too high, which passes, but is no better than guessing one value for all (rev-vdW-DF2 was 30% off, mostly too low, and misses). Without Au and Ag r²SCAN+rVV10's error is 32%, which would miss. The 31 on bare oxides and graphite were 18% off, which passes (rev-vdW-DF2 was 29% off, and misses). The 20 prefactors of desorption were 1.5 decades off, mostly too high, which only just passes, but is no better than guessing one value for all. The 16 free-energy barriers to a first reaction on metals were 26% off, mostly too low, which misses (rev-vdW-DF2 was 26% off, mostly too low, and misses). The 14 free-energy barriers to a layer's decomposition on metals were 51% off, mostly too high, which misses, and is no better than guessing one value for all (rev-vdW-DF2 was 50% off, and misses). The worst was four times too high, in a perfect layer that left its fragments no free site, and 3 more layers gave no value. The 10 chances that a precursor reacts at a collision were 4.2 decades off, too high in 8, which misses, and is no better than guessing one value for all (rev-vdW-DF2 was 4.0 decades off, too high in 8, and misses). About half of those references are our estimates from the dose that saturates a face, whereas the calculation is for its best site. The 12 chances that H₂ or CH₄ reacts at a collision with a metal were 1.6 decades off, too high in 12, which passes (rev-vdW-DF2 was 1.0 decades off, too high in 10, and passes). The 43 full layers' densities were 27% off, which misses. On metals the outcome was right for 42 of 43 molecules that react on heating, and 18 of 27 that leave whole, which misses. Another 5 of its slowest cases hadn't ended. No rate was checked for a precursor of Mo, Ru or Hf, on a native oxide, or for any precursor on a layer.", "Of 30 random early layers that were searched again, twice as hard and from another seed, 28 (nine on conductors) were compared in r²SCAN+rVV10, as the other two had since been given another form. The full layer's count changed in 10 (36%), by one molecule in seven and by two in three, so its density is rough. At the same coverage the mean energy of adding moved by 0.05 eV on average (4% of its mean size), either way. The first molecule's moved by over 0.1 eV in five, and by 0.69 eV (32%) at most.", "This is one patch of 1.5 nm² of one glass, whose sites differ from each other and from other patches'. It has strained small rings, and hollows about 5 Å deep.", "Every molecule takes one form, that of the first on the clean face, and counts only if it lies about as close to the face as that. Later reactions, such as further bonds to the face or cross-links, are left out, as are the barriers to adding each molecule. The cell holds a whole number of molecules, so the density comes in steps of 0.69 per nm². A real layer has disorder and gaps that so small a cell can't show.", "Energies are electronic ones, extrapolated to no smearing, with no zero-point, thermal or entropy terms and no spin–orbit coupling. They hold for this slab and coverage, and the slab's size wasn't varied for this case.", "These are calculated steps on ideal slabs, and no forecast of whether or where a film grows, even where the methods agree. A rule that we built on such steps called 22 of 50 published cases of selective deposition rightly (44%), where always saying “no selectivity” gets 25.", "The SiO₂ slab isn't in its lowest form. The values here count from the slab as it was prepared, unless they say otherwise."], "coverages": {"about": "An energy of adding is the equation's, for each molecule that was added since the row before, and is negative where that is favourable. Heights are those of each molecule's top atom above the clean face's four highest heavy atoms. The hidden share and the widest opening (a circle's diameter) are of the molecules' van der Waals spheres, seen from straight above. The spacing is the mean distance to the nearest molecule's foot. Charges are Bader's, for each molecule's largest fragment. All but the energies are r²SCAN+rVV10's.", "in_order": [{"molecules": 0, "per_nm2": 0.0, "protons_on_the_face": {"O–H": 6}, "dipole_e_Å": -0.49, "levels_from_the_vacuum_eV": {"highest_filled": -8.16, "lowest_empty": -1.93}}, {"molecules": 1, "per_nm2": 0.7, "energy_of_adding_eV": {"r²SCAN+rVV10": -1.22, "rev-vdW-DF2": -1.13, "optB88-vdW": -1.36, "HSE06-D3(BJ)": -1.28, "ωB97M-V": -1.24}, "bonds_to_the_face": {"Si–O": {"for_each_molecule": 1.0, "mean_Å": 1.65}}, "heights_Å": [3.7], "spacing_Å": 12.0, "hidden_share": 0.3, "widest_opening_Å": 7.9, "charge_e": 0.87, "protons_on_the_face": {"O–H": 5}, "dipole_e_Å": -0.43, "levels_from_the_vacuum_eV": {"highest_filled": -7.47, "lowest_empty": -1.84}}, {"molecules": 2, "per_nm2": 1.4, "bonds_to_the_face": {"Si–O": {"for_each_molecule": 1.0, "mean_Å": 1.66}}, "heights_Å": [2.6, 3.5], "spacing_Å": 7.8, "hidden_share": 0.6, "widest_opening_Å": 4.2, "charge_e": 0.87, "protons_on_the_face": {"O–H": 4}, "dipole_e_Å": -0.49, "levels_from_the_vacuum_eV": {"highest_filled": -7.3, "lowest_empty": -1.89}}, {"molecules": 3, "per_nm2": 2.1, "is": "the full layer", "bonds_to_the_face": {"Si–O": {"for_each_molecule": 1.0, "mean_Å": 1.67}}, "heights_Å": [3.5, 4.0, 4.9], "spacing_Å": 5.4, "hidden_share": 0.83, "widest_opening_Å": 3.3, "charge_e": 0.86, "protons_on_the_face": {"O–H": 3}, "dipole_e_Å": -0.35, "levels_from_the_vacuum_eV": {"highest_filled": -7.45, "lowest_empty": -1.72}}, {"molecules": 4, "per_nm2": 2.8, "is": "one more than the full layer", "bonds_to_the_face": {"Si–O": {"for_each_molecule": 1.0, "mean_Å": 1.67}}, "heights_Å": [4.1, 5.1, 5.2, 5.6], "spacing_Å": 4.6, "hidden_share": 0.93, "widest_opening_Å": 2.0, "charge_e": 0.86, "protons_on_the_face": {"O–H": 2}, "dipole_e_Å": -0.6, "levels_from_the_vacuum_eV": {"highest_filled": -7.41, "lowest_empty": -2.03}}]}, "full_layer": {"criterion": "By our own criterion the layer is full once further molecules would each gain over 0.5 eV less than the first, on average. That is the least limit that we use.", "molecules": 3, "per_nm2": 2.1, "count_by_each_method_among_the_listed_coverages": {"r²SCAN+rVV10": 3, "rev-vdW-DF2": 3, "optB88-vdW": 3, "HSE06-D3(BJ)": 3, "ωB97M-V": 3}}, "values": [{"quantity": "the energy of adding the first molecule", "eV": {"r²SCAN+rVV10": -1.22, "rev-vdW-DF2": -1.13, "optB88-vdW": -1.36, "HSE06-D3(BJ)": -1.28, "ωB97M-V": -1.24}, "agreement": "The slab's 5 methods with dispersion agree on the sign, and span 0.23 eV, or 19% of r²SCAN+rVV10's value."}, {"quantity": "the mean energy of adding a molecule, up to the full layer", "eV": {"r²SCAN+rVV10": -1.15, "rev-vdW-DF2": -1.02, "optB88-vdW": -1.29, "HSE06-D3(BJ)": -1.17, "ωB97M-V": -1.19}, "agreement": "The slab's 5 methods with dispersion agree on the sign, and span 0.27 eV, or 23% of r²SCAN+rVV10's value."}], "structure": {"about": "The full layer as r²SCAN+rVV10 relaxed it, in Å, without the hydrogens on carbon. The vacuum lies along +z.", "cell_in_the_plane": [[12.05, 0.0], [-0.18, 12.04]], "molecules": ["Si 6.35 6.47 16.59; C 4.97 7.11 15.53; C 7.28 7.85 17.40; F 7.06 3.36 20.73; C 6.12 3.82 19.88; F 5.52 2.75 19.33; F 5.18 4.45 20.63; C 6.72 4.73 18.85; C 5.69 5.25 17.84", "Si 11.30 -0.11 17.21; C 10.24 -1.63 17.05; C 10.73 0.93 18.64; F 14.95 -2.73 19.82; C 14.78 -1.94 18.74; F 15.63 -0.91 18.87; F 15.20 -2.66 17.67; C 13.35 -1.50 18.60; C 13.11 -0.57 17.41", "Si 12.16 4.94 17.34; C 10.62 4.53 18.30; C 13.06 6.39 18.08; F 15.98 2.24 16.90; C 15.34 2.69 15.80; F 16.29 3.06 14.91; F 14.68 1.64 15.27; C 14.42 3.84 16.10; C 13.31 3.48 17.09"], "atoms_of_the_face_that_they_are_bonded_to": "O 11.18 0.80 15.82; O 7.41 5.61 15.63; O 11.65 5.32 15.80"}, "run_times": ["search for a layer's packing with the learned potential PET-MAD and D3(BJ), 6 runs (120 to 215 atoms): 446 to 931 s each on 32 vCPUs (AMD EPYC, Intel Xeon).", "r²SCAN+rVV10 relaxation, with the learned potential PET-MAD choosing the steps, 3 runs (101 to 137 atoms): 21 to 80 s each on 16 vCPUs (AMD EPYC).", "r²SCAN+rVV10 single point, with a search for lower electronic states, 7 runs (101 to 173 atoms): 61 to 205 s each on 16 vCPUs (AMD EPYC, Intel Xeon).", "anneals by molecular dynamics, and relaxations with a learned potential, and not DFT, 4 runs (119 to 173 atoms): 118 to 191 s each on one shared H100.", "r²SCAN+rVV10 start of a relaxation, with the learned potential PET-MAD choosing the steps, 20 runs (119 to 173 atoms): 48 to 283 s each on 16 vCPUs (AMD EPYC, Intel Xeon).", "r²SCAN+rVV10 relaxation of a molecule in the DFT code, with the learned potential PET-MAD choosing the steps (28 atoms): 81 s on 16 vCPUs (Intel Xeon).", "r²SCAN+rVV10 single point of a molecule in the DFT code, with a search for lower electronic states (28 atoms): 42 s on 16 vCPUs (AMD EPYC).", "r²SCAN+rVV10 relaxation of a molecule in the DFT code, with the learned potential PET-MAD choosing the steps (10 atoms): 77 s on 8 vCPUs (Intel Xeon).", "r²SCAN+rVV10 single point of a molecule in the DFT code, with a search for lower electronic states (10 atoms): 32 s on 8 vCPUs (AMD EPYC).", "search for a layer's weakest molecule with the learned potential PET-MAD and D3(BJ) (158 atoms): 94 s on 16 vCPUs (AMD EPYC).", "rev-vdW-DF2 single point, with a search for lower electronic states, 6 runs (101 to 173 atoms): 34 to 154 s each on 16 vCPUs (AMD EPYC, Intel Xeon).", "optB88-vdW single point, with a search for lower electronic states, 6 runs (101 to 173 atoms): 37 to 122 s each on 16 vCPUs (AMD EPYC, Intel Xeon).", "HSE06-D3(BJ) single point, with a search for lower electronic states (101 atoms): 13 s on one H200.", "ωB97M-V single point, with a search for lower electronic states (101 atoms): 29 s on one H100.", "HSE06-D3(BJ) single point, with a search for lower electronic states, 5 runs (119 to 173 atoms): 248 to 473 s each on 16 vCPUs (AMD EPYC, Intel Xeon).", "ωB97M-V single point, with a search for lower electronic states, 5 runs (119 to 173 atoms): 511 to 2,470 s each on 16 vCPUs (AMD EPYC, Intel Xeon).", "rev-vdW-DF2 single point of a molecule in the DFT code, with a search for lower electronic states (28 atoms): 109 s on 16 vCPUs (Intel Xeon).", "optB88-vdW single point of a molecule in the DFT code, with a search for lower electronic states (28 atoms): 103 s on 16 vCPUs (Intel Xeon).", "HSE06-D3(BJ) single point of a molecule in the DFT code, with a search for lower electronic states (28 atoms): 150 s on 16 vCPUs (Intel Xeon).", "ωB97M-V single point of a molecule in the DFT code, with a search for lower electronic states (28 atoms): 117 s on 16 vCPUs (AMD EPYC).", "rev-vdW-DF2 single point of a molecule in the DFT code, with a search for lower electronic states (10 atoms): 41 s on 8 vCPUs (AMD EPYC).", "optB88-vdW single point of a molecule in the DFT code, with a search for lower electronic states (10 atoms): 41 s on 8 vCPUs (AMD EPYC).", "HSE06-D3(BJ) single point of a molecule in the DFT code, with a search for lower electronic states (10 atoms): 50 s on 8 vCPUs (AMD EPYC).", "ωB97M-V single point of a molecule in the DFT code, with a search for lower electronic states (10 atoms): 86 s on 8 vCPUs (AMD EPYC)."]}